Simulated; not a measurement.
{"formula": "CsPb2Br5", "space_group": "I4/mcm", "property": "relaxed structure and ground state", "method": {"name": "revPBE+D3", "program": "dft", "in_general": "The crystal is relaxed with density functional theory in a plane-wave PAW code, using revPBE+D3, with spin. That is revPBE, a GGA functional, with the D3(BJ) correction for dispersion forces. DFT starts from a learned potential's guess (PET-MAD or PET-OMat) where that lies near the starting structure, and from the starting structure too where the guess goes far. A few collinear magnetic orders are tried wherever a moment survives, and the relaxation keeps the starting symmetry unless such an order lowers it. All this is at 0 K, for perfectly ordered crystals, without zero-point energy, spin–orbit coupling or a Hubbard U.", "caveats": ["Spin–orbit coupling, which is left out, may narrow this gap. In our tests on 186 insulators with lead, pooled over methods from PBE and r²SCAN to hybrids and G₀W₀, it took 0.3 eV off the gap in the median, and up to 1.4."]}, "structure": {"cell": {"a": 8.495, "c": 15.214}, "sites": [["Cs", "4a", 0, 0, 0.25], ["Pb", "8h", 0.1648, 0.6648, 0], ["Br", "4c", 0, 0, 0], ["Br", "16l", 0.1516, 0.6516, 0.3704]], "relaxed_in": "revPBE+D3", "starting_structure": "a calculated one from the Materials Project", "before_relaxation": {"space_group": "I4/mcm", "cell": {"a": 8.537, "c": 15.586}, "sites": [["Cs", "4a", 0, 0, 0.25], ["Pb", "8h", 0.1674, 0.6674, 0], ["Br", "4c", 0, 0, 0], ["Br", "16l", 0.1538, 0.6538, 0.3736]]}}, "values": {"volume_Å3_per_atom": 34.31, "density_g_per_cm3": 5.73, "formation_energy_eV_per_atom": -1.195, "band_gap_eV": 3.12, "least_direct_gap_eV": 3.33, "magnetic_order": "none"}, "notes_on_the_results": {"notes": ["Relaxed CsPb₂Br₅: space group I4/mcm, 16 atoms in the primitive cell, 34.31 Å³ per atom, 5.73 g/cm³", "Neighbours: Cs has 10 Br (8 at 3.71 and 2 at 3.80 Å). Pb has 8 Br (2 at 2.96, 2 at 3.17 and 4 at 3.34 Å). Br1 has 4 Pb at 3.17 Å and 2 Cs at 3.80 Å. Br2 has 3 Pb (1 at 2.96 and 2 at 3.34 Å) and 2 Cs at 3.71 Å. The shortest Pb–Pb distance is 3.96 Å.", "Formation energy: −1.195 eV per atom, from bcc Cs (space group Im-3m), fcc Pb (space group Fm-3m) and solid Br₂ (space group Cmce).", "Magnetism: no moments survive from a start with parallel spins.", "Band gap (revPBE+D3): 3.12 eV, indirect, from a point near k = (0.5, 0, 0.03) to the zone-boundary point k = (0, 0, 1). The least direct gap is 3.33 eV, at the zone-boundary point k = (0, 0, 1). Spin–orbit coupling, which is left out, may narrow this gap. In our tests on 186 insulators with lead, pooled over methods from PBE and r²SCAN to hybrids and G₀W₀, it took 0.3 eV off the gap in the median, and up to 1.4. Here k is in the reciprocal axes of the conventional cell."]}, "run_times": {"this_calculation": ["The learned potential PET-MAD, first guess at the structure, which DFT may not use (16 atoms): 8 s on 4 vCPUs (AMD EPYC).", "revPBE+D3 single point, 2 runs (16 atoms): 8 s (75 k-points) and 9 s (16 k-points, spin-polarised) on 4 vCPUs (AMD EPYC).", "revPBE+D3 relaxation (16 atoms, 16 k-points, 6 steps): 14 s on 4 vCPUs (AMD EPYC).", "revPBE+D3 single point with band energies, 2 runs (16 atoms, 16 k-points): 11 s (bands at 31 k-points) and 12 s (bands at 38 k-points) on 4 vCPUs (AMD EPYC).", "s-dftd3, D3 dispersion energies at several volumes (16 atoms): 1 s on 4 vCPUs (AMD EPYC).", "Together these used 4.2 vCPU-minutes."]}}